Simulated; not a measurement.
{"formula": "ScF3", "space_group": "Pm-3m", "property": "Raman spectrum", "method": {"name": "harmonic modes at Γ, from force constants and Born charges by perturbation theory in r²SCAN", "program": "The DFT code, with our own scripts for the modes and their symmetries", "known_error": "In our tests on 40 insulators, half of 110 measured Raman lines were met within 1.4%, and nine in ten within 7%."}, "notes": ["Wavevectors q are in the reciprocal axes of the conventional cell.", "The remaining notes are on the crystal's structure and ground state.", "The gap of a halide in r²SCAN is typically 25 to 35% too narrow, by our tests."], "caution": "Some of these results are doubtful; see the notes after them.", "values": {"lines_allowed_by_symmetry": 0, "strongest_line_cm-1": null, "strongest_line_percent_of_area": null, "strongest_line_efficiency_1e-9_per_cm_per_sr": 0, "total_efficiency_1e-9_per_cm_per_sr": 0, "lines": [], "optical_modes_by_where_symmetry_allows_them": {"infrared": "2T1u", "neither Raman nor infrared": "T2u"}, "mean_electronic_permittivity": 2.12}, "structure": {"cell": {"a": 4.03}, "sites": [["Sc", "1a", 0, 0, 0], ["F", "3d", 0.5, 0, 0]], "relaxed_in": "r²SCAN", "starting_structure": "a calculated one from the Materials Project"}, "measured": ["The measured highest infrared-active phonon that isn't an LO mode is 520 cm⁻¹, by infrared absorption (Piskunov et al., Physical Review B, 2016).", "A measured frequency includes anharmonicity, which a harmonic one leaves out, and a mode that the measurement doesn't see can lie higher."], "ground_state": {"method": "r²SCAN", "program": "dft", "energy_above_hull_meV_per_atom": 0, "magnetic_order": "none"}, "notes_on_the_results": {"notes": ["There is no first-order Raman line. Weaker scattering by pairs of phonons isn't calculated.", "Its harmonic spectrum, by frozen waves, leaves it unsettled whether any mode is imaginary. The lowest came out at 16i cm⁻¹ at q = (1/2, 1/2, 1/3).", "The remaining notes are on the crystal's structure and ground state.", "The crystal's relaxation began in space group R32 with 4 atoms in the primitive cell, and ended within 0.03 Å of the higher symmetry of space group Pm-3m."]}, "run_times": {"this_property": ["r²SCAN DFPT Γ-point phonons, permittivity and Born charges with their ground state (4 atoms, 128 k-points, further k-points of its own for the field's response): 9 s on 4 vCPUs (AMD EPYC)."]}}